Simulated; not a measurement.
{"formula": "Pb3O2Br2", "space_group": "Pnma", "property": "effective masses", "method": {"name": "r²SCAN+rVV10 without spin–orbit coupling or phonons, as the bare bands' conductivity masses, averaged over each edge's carriers at 300 K", "program": "The DFT code and BoltzTraP2 26.3.1"}, "notes": ["A carrier's mass is the harmonic mean over directions.", "The distance to the next band is the least at one k-point, among the states within 0.1 eV of the edge.", "Spin–orbit coupling on its heavy atoms can change the masses markedly.", "Coordinates of k are in the reciprocal axes of the conventional cell.", "The remaining notes are on the crystal's structure and ground state.", "The gap in r²SCAN+rVV10 is typically 20 to 30% too narrow, by our tests.", "With spin–orbit coupling a gap in r²SCAN+rVV10 is usually too narrow, so it needn't be nearer the real one than the gap without."], "caution": "Some of these results are doubtful; see the notes after them.", "structure": {"cell": {"a": 12.229, "b": 5.876, "c": 9.787}, "sites": [["Pb", "4c", 0.0583, 0.25, 0.2118], ["Pb", "4c", 0.0776, 0.25, 0.5802], ["Pb", "4c", 0.286, 0.25, 0.8698], ["O", "8d", 0.079, 0.0042, 0.3905], ["Br", "4c", 0.3113, 0.25, 0.1966], ["Br", "4c", 0.369, 0.25, 0.5758]], "relaxed_in": "r²SCAN+rVV10", "starting_structure": "a measured one from the Crystallography Open Database"}, "values": {"electron_mass_mₑ": 0.48, "electron_masses_by_direction_mₑ": {"along a": 0.21, "along b": 0.85, "along c": 3.9}, "electron_density_of_states_mass_mₑ": 0.97, "effective_density_of_conduction_states_at_300_K_per_cm3": 2.4e+19, "conduction_bottom_at": "Γ", "distance_to_the_next_conduction_band_eV": 0.0, "hole_mass_mₑ": 3.4, "hole_masses_by_direction_mₑ": {"along b": 1.9, "along a": 5.2, "along c": 6.8}, "hole_density_of_states_mass_mₑ": 8.4, "effective_density_of_valence_states_at_300_K_per_cm3": 6.1e+20, "valence_top_at": "near k = (0.02, 0.34, 0.3)", "distance_to_the_next_valence_band_eV": 0.0}, "ground_state": {"method": "r²SCAN+rVV10", "program": "dft", "energy_above_hull_meV_per_atom": 0, "magnetic_order": "none"}, "notes_on_the_results": {"notes": ["With spin–orbit coupling the conduction bottom is at a point near k = (0, 0.04, 0.5), so the electrons' masses may differ from these.", "The remaining notes are on the crystal's structure and ground state.", "The ground state's band edges weren't searched for again with spin–orbit coupling, so its gap with that may be too wide."], "on_the_method": {"known_error": "We have no test on bands as narrow as its holes', whose masses depend strongly on the functional, and whose real carriers often hop as small polarons."}}, "run_times": {"this_property": ["r²SCAN+rVV10 single point with band energies, 6 runs (28 atoms, 16 k-points): from 17 s (bands at 24 k-points) to 85 s (bands at 320 k-points) on 16 vCPUs (AMD EPYC), summing to 5.0 min.", "r²SCAN+rVV10 single point with band energies (28 atoms, 16 k-points, bands at 1 k-point): 28 s on 4 vCPUs (AMD EPYC).", "BoltzTraP2, band interpolation and Boltzmann transport (28 atoms, 12 bands, 639 irreducible k-points): 10 s on 4 vCPUs (AMD EPYC).", "Together these used 82 vCPU-minutes."]}}